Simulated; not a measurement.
{"formula": "SrS", "space_group": "Fm-3m", "property": "point defect", "of": {"defect": "Yb on Sr's site"}, "method": {"name": "r²SCAN+rVV10 supercell at one k-point, searched from several starting structures in PBEsol, corrected for its size, and set against HSE06's band edges", "program": "VASP 6.6.1, with our DFT code for the band edges and the permittivity, and pydefect 0.10.1 for the correction", "known_error": "Levels of a 4f shell weren't checked against measurement, but in r²SCAN Eu's lay 1.1 and 2.9 eV nearer the valence band, in two crystals, than an empirical model of spectra puts them; formation energies were 0.5 eV off for Schottky and Frenkel pairs, nearly all in halides, and a like calculation of neutral oxygen vacancies was 0.8 eV off."}, "notes": ["Charges from +2 to −2 were calculated, in a supercell of 54 atoms whose images lie 12.8 Å apart. There, at one mean-value k-point, away from Γ, VASP relaxed 15 defect structures with PBEsol, and then, with r²SCAN+rVV10, the best at each charge that the defect held. A relaxation stops, often at its first step in the second functional, once it is predicted to gain under 4 meV more in the first or 8 meV in the second, and that gain is counted. One that runs out of steps may have up to 50 meV left. The size correction (after Kumagai and Oba) uses a static permittivity of 10.2.", "An electron that might trap itself beside it wasn't sought. Only the nearest neighbours are listed, so longer bonds may be left out.", "The remaining notes are on the crystal's structure and ground state.", "The gap in r²SCAN+rVV10 is typically 20 to 30% too narrow, by our tests."], "caution": "Some of these results are doubtful; see the notes after them.", "structure": {"cell": {"a": 6.016}, "sites": [["Sr", "4a", 0, 0, 0], ["S", "4b", 0.5, 0.5, 0.5]], "relaxed_in": "r²SCAN+rVV10", "starting_structure": "a measured one from the Crystallography Open Database"}, "values": {"stable_charges": null, "transition_levels": null, "formation_energy_with_fermi_level_at_valence_band_top_eV": null, "formation_energy_with_fermi_level_in_mid_gap_eV": null}, "ground_state": {"method": "r²SCAN+rVV10", "program": "our DFT code", "energy_above_hull_meV_per_atom": 0, "magnetic_order": "none"}, "notes_on_the_results": {"notes": ["The band edges are HSE06's, by our DFT code, 3.4 eV apart. Aligned by the mean electrostatic potential, HSE06's valence-band top lies 0.40 eV below r²SCAN+rVV10's, and its conduction-band bottom 0.22 eV above r²SCAN+rVV10's, whose gap is 2.82 eV with the supercell's settings. Unless it is said below, a deep level stays put while those edges move, so its depth changes by that edge's shift.", "The defect's levels aren't settled, since at a charge of +2, +1, −1 and −2 a run didn't finish or didn't settle.", "The study goes on without counting those runs of the defect, so none of the numbers below is settled. That leaves no calculated state at a charge of +2, −1 and −2, though one there may be stable. It may lie far lower, so any formation energy below may be far too high, and any charge beyond those that were calculated is a guess. As the Fermi level rises through the gap, the defect's charge goes from +1 to 0. (+1/0) lies 1.63 eV above the valence-band top and 1.82 eV below the conduction-band bottom.", "At a charge of 0, it has 6 S at 2.91 Å, where Sr had 6 S at 3.01 Å. At a charge of +1, with one unpaired electron and 82% of the atoms' spin on one Yb, it has 6 S at 2.81 Å, where Sr had 6 S at 3.01 Å.", "Formation energy, not settled: 0.32 eV with the Fermi level in mid-gap (−1.31 eV at the valence-band top and 0.32 eV at the conduction-band bottom), under the conditions of growth that favour the defect most, with chemical potentials, counted from the elements at 0 K, of −4.10 eV for Yb and −4.07 eV for Sr, in equilibrium with solid YbS from the Materials Project. Where the energy is below zero, the defect would form until it had moved the Fermi level.", "At a charge of +1 the defect can capture an electron from the conduction-band bottom, which frees 1.82 eV. Its luminescence isn't settled, since its levels aren't, so these numbers are only for information. The atoms then move, by 1.5 amu^½ Å in mass-weighted distance, and give 0.43 eV to phonons, so the emission peaks at 1.39 eV. Of that relaxation, 0.22 eV is the correction for the cell's size, mostly for the ions' polarisation beyond it. The motion and its forces are only those within the cell. By the forces that set off that motion, the phonons' mean energy is 29 meV, and so the Huang–Rhys factor is 15. That makes the band 0.26 eV wide at half its height in the cold, and 0.37 eV at 300 K. The two states' parabolas cross 1.1 eV up, which is the classical barrier to capture without light. Any error in HSE06's gap passes into these energies.", "At a charge of +2, +1, 0, −1 and −2 at least one starting structure didn't settle, or rearranged the whole cell, and is left out. Where Yb has a partly filled d or f shell, its levels are less sure, since r²SCAN misplaces such a shell. Spin–orbit coupling is left out, though it is strong in the f shell of Yb."]}, "run_times": {"this_property": ["Our DFT code, r²SCAN single point, 2 runs (2 atoms): 4 s (9×9×9 k-mesh) and 6 s (6×6×6 k-mesh) on 4 vCPUs (AMD EPYC).", "Our DFT code, r²SCAN single point with band energies, 3 runs (2 atoms): from 4 s (6×6×6 k-mesh, bands at 46 k-points) to 4 s (7×7×7 k-mesh, bands at 4 k-points) on 4 vCPUs (AMD EPYC), summing to 12 s.", "Our DFT code, HSE06 single point (2 atoms, 6×6×6 k-mesh): 4 s on 16 vCPUs (AMD EPYC).", "Our DFT code, r²SCAN DFPT Γ-point phonons, permittivity and Born charges with their ground state (2 atoms, 6×6×6 k-mesh, further k-points of its own for the field's response): 7 s on 4 vCPUs (AMD EPYC).", "pydefect, finite-size charge corrections, 10 runs: 2 to 3 s each on 4 vCPUs (AMD EPYC), summing to 23 s.", "Its runs, timed or not, include those on the perfect crystal, and any on an element, but not those behind its hull of competing phases."]}}